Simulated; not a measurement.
{"formula": "FeTi4S8", "space_group": "C2/m", "property": "vacancy", "of": {"defect": "S vacancy", "site": ["S", "4i", 0.459, 0, 0.6675], "charge": 0}, "method": {"name": "r²SCAN supercell, relaxed in a fixed cell", "program": "dft", "known_error": "In 25 pure metals the vacancy's energy was 0.3 eV from the measured one on average and up to 1.1 eV off; no alloy or metallic compound was checked, and of magnetic compounds only two oxides, whose O vacancies were 0.3 and 0.9 eV too high."}, "notes": ["It is in a ferromagnetic supercell of 52 atoms that repeats every 10.7 Å.", "In the compound the chemical potential of S is at most its element's, and wherever it is lower, the vacancy costs less by as much.", "An element's sites are numbered in the order in which the structure lists them.", "The remaining notes are on the crystal's structure and ground state.", "Without a U, r²SCAN can turn an insulating sulfide or selenide with moments into a metal, as r²SCAN did GaV₄S₈ in our tests, though most such metals had no gap in HSE06 either.", "r²SCAN can give a metal moments that are too large, or that the real one lacks, and can choose the wrong order."], "values": {"formation_energy_with_its_atom_put_in_its_element_eV": 2.48, "the_same_with_no_atom_moved_eV": 3.51, "element_as": "orthorhombic S₈ (space group Fddd)", "change_of_net_moment_muB": -2.3}, "structure": {"cell": {"a": 11.51, "b": 6.867, "c": 8.221, "beta": 133.82}, "sites": [["Fe", "2a", 0, 0, 0], ["Ti", "4h", 0, 0.2598, 0.5], ["Ti", "4i", 0.2551, 0, 0.0065], ["S", "4i", 0.0356, 0, 0.331], ["S", "4i", 0.459, 0, 0.6675], ["S", "8j", 0.2091, 0.2481, 0.1684]], "relaxed_in": "r²SCAN", "starting_structure": "a calculated one from the Materials Project"}, "ground_state": {"method": "r²SCAN", "program": "dft", "energy_above_hull_meV_per_atom": 0, "magnetic_order": "ferromagnetic"}, "notes_on_the_results": {"notes": ["Of the sites that DFT relaxed, the cheapest is S2.", "Relaxing moves the nearest atoms: 3 Ti by 0.36 Å outwards.", "A learned potential (PET-OMat) gave DFT its first guesses, and found no other low minimum by pushing the atoms around this vacancy. From the undistorted crystal, DFT reached the same energy. Also relaxed: S1, 0.16 eV higher (its largest move is Ti's 0.34 Å); S3, 0.17 eV higher (its largest move is Ti's 0.34 Å). That comparison is only on the relaxation's coarser k-points."]}, "run_times": {"this_property": ["The learned potential PET-OMat, relaxations of a supercell with a vacancy (51 atoms, 3 defect positions): 31 s on 16 vCPUs (AMD EPYC).", "r²SCAN relaxation in a fixed cell, 7 runs (16 k-points, spin-polarised): from 95 s (51 atoms, 5 steps) to 2.5 min (51 atoms, 6 steps) on 16 vCPUs (AMD EPYC), summing to 14 min.", "r²SCAN single point, 5 runs (spin-polarised): from 75 s (51 atoms, 16 k-points) to 9.4 min (51 atoms, 180 k-points) on 16 vCPUs (AMD EPYC), summing to 19 min.", "r²SCAN single point (13 atoms, 4×4×4 k-mesh, spin-polarised): 44 s on 4 vCPUs (Intel Xeon).", "Together these used 8.8 vCPU-hours.", "Its runs, timed or not, include those on the perfect crystal, but not any shared ones behind its element's energy."]}}